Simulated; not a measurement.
{"formula": "YAu2Ga", "space_group": "P6_3/mmc", "property": "surface energy and work function", "of": {"face": "(0 0 0 1)", "termination": "half a plane of Ga, with Au at 0.79 Å beneath it as cut"}, "method": {"name": "r²SCAN on a slab", "program": "dft"}, "notes": ["The cut leaves half of one plane on each side, and a face that ends in a whole plane can have very different values.", "The cut breaks 16.9 Au–Au (3.06 Å), 16.9 Au–Ga (2.73 Å), 16.9 Y–Ga (3.46 Å) and 11.2 Y–Au (3.06 Å) bonds per nm², for the two new faces together.", "The slab is bare and stoichiometric. A learned potential (PET-OMat) chose its cut and starting positions, from which r²SCAN relaxed it.", "The values leave out spin–orbit coupling."], "caution": "Some of these results are doubtful; see the notes after them.", "values": {"surface_energy_J_per_m2": null, "work_function_eV": null}, "structure": {"cell": {"a": 4.533, "c": 9.064}, "sites": [["Y", "2c", "1/3", "2/3", 0.25], ["Au", "4f", "1/3", "2/3", 0.5875], ["Ga", "2a", 0, 0, 0]], "relaxed_in": "r²SCAN", "starting_structure": "a calculated one from the Alexandria database", "slab": {"atoms": 32, "thickness_A": 18.1, "surface_cell": {"a": 4.53, "b": 7.85, "gamma": 90.0}}}, "ground_state": {"method": "r²SCAN", "program": "dft", "energy_above_hull_meV_per_atom": 17, "magnetic_order": "none"}, "notes_on_the_results": {"notes": ["More than 3.5 Å below the face, neighbouring atoms move 0.5 Å against each other as the slab relaxes, so it may no longer be a piece of this crystal. So its figures are unreliable, and none is given as a value."], "on_the_method": {"known_error": "None applies, since it gives no value."}}, "run_times": {"this_property": ["The learned potential PET-OMat, first guess at the structure, which DFT may not use (8 atoms): 7 s on 4 vCPUs (AMD EPYC).", "The learned potential PET-OMat, screening and relaxations of candidate slabs, 4 runs (at most 112 atoms): from 41 s (1 face) to 6.5 min (13 faces) on 16 vCPUs (AMD EPYC), summing to 10 min.", "r²SCAN relaxation in a fixed cell, 7 runs (cell with vacuum): from 16 s (16 atoms, 64 k-points, 4 steps) to 1.9 min (64 atoms, 16 k-points, 7 steps) on 16 vCPUs, summing to 6.5 min.", "r²SCAN single point, 10 runs: from 10 s (16 atoms, 144 k-points, cell with vacuum) to 2.4 min (48 atoms, 36 k-points, cell with vacuum) on 16 vCPUs, summing to 9.9 min.", "r²SCAN single point, 3 runs (8 atoms): from 28 s (1,152 k-points) to 2.2 min (1,320 k-points) on 4 vCPUs (Intel Xeon), summing to 4.0 min.", "Together these used 7.3 vCPU-hours.", "These runs were for 7 cuts of its faces together."]}}